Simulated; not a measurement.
{"formula": "Ba4Mn3O10", "space_group": "Cmce", "property": "surface energy and band edges", "of": {"face": "(0 2 1)", "terminations": ["2 O, with O at 0.96 Å beneath it as cut", "Ba, with O at 0.14 Å and BaO at 1.09 Å beneath it as cut"]}, "method": {"name": "r²SCAN+U (U = 1.7 eV on Mn) on a slab", "program": "dft"}, "notes": ["The cut isn't flat, but goes round some atoms.", "The cut breaks 24.5 Ba–O (2.63 to 3.30 Å) and 3.7 Mn–O (1.95 to 2.06 Å) bonds per nm², for the two new faces together.", "The slab's two sides differ, so its energy and stress are their means, and any pair of numbers is in the order of the terminations.", "With a U, the d or f electrons at a face may have several states, and no other was sought.", "The slab is bare and stoichiometric. A learned potential (PET-OMat) chose its cut and starting positions, from which r²SCAN+U relaxed it, with its middle held.", "The remaining notes are on the crystal's structure and ground state.", "In our tests on oxides, the gap in r²SCAN with a U missed measured ones by 0.5 eV on average, and was about as often too wide as too narrow.", "r²SCAN+U can choose the wrong magnetic order, or give one to a crystal that really has none."], "caution": "The crystal's structure or ground state is in some doubt; see the notes after the results.", "values": {"mean_surface_energy_J_per_m2": null, "ionisation_energy_eV": null, "electron_affinity_eV": null}, "structure": {"cell": {"a": 5.692, "b": 13.131, "c": 12.782}, "sites": [["Ba", "8f", 0, 0.0385, 0.3587], ["Ba", "8f", 0, 0.2442, 0.111], ["Mn", "4a", 0, 0, 0], ["Mn", "8f", 0, 0.1239, 0.8472], ["O", "8e", 0.25, 0.383, 0.25], ["O", "8f", 0, 0.0331, 0.1447], ["O", "8f", 0, 0.2384, 0.3535], ["O", "16g", 0.2193, 0.1027, 0.9619]], "relaxed_in": "r²SCAN+U (U = 1.7 eV on Mn)", "starting_structure": "a calculated one from the Materials Project", "slab": {"atoms": 102, "thickness_A": 17.5, "surface_cell": {"a": 5.69, "b": 14.65, "gamma": 78.8}}}, "ground_state": {"method": "r²SCAN+U", "program": "dft", "energy_above_hull_meV_per_atom": 0, "magnetic_order": "antiferromagnetic"}, "notes_on_the_results": {"notes": ["The slab, or the cell that it's set against, may not have kept the crystal's state of spins and orbitals, since the slab has under a quarter of that cell's gap. More than 3.5 Å below the face, neighbouring atoms move 0.5 Å against each other as the slab relaxes, so it may no longer be a piece of this crystal. So its figures are unreliable, and none is given as a value.", "The remaining notes are on the crystal's structure and ground state.", "In rougher runs, whose k-points may differ, another magnetic order lies only 2.0 meV per Mn above the one that is given, and has a gap in r²SCAN+U that is about 0.3 eV narrower."], "on_the_method": {"known_error": "None applies, since it gives no value."}}, "run_times": {"this_property": ["The learned potential PET-OMat, first guess at the structure, which DFT may not use (34 atoms): 8 s on 4 vCPUs (Intel Xeon).", "The learned potential PET-OMat, screening and relaxations of candidate slabs, 4 runs: from 1.7 min (at most 96 atoms, 1 face) to 7.4 min (at most 200 atoms, 10 faces) on 16 vCPUs, summing to 14 min.", "r²SCAN+U relaxation in a fixed cell, 7 runs (spin-polarised, cell with vacuum): from 50 s (34 atoms, 9 k-points, 6 steps) to 16 min (102 atoms, 21 k-points, 7 steps) on 16 vCPUs (AMD EPYC), summing to 32 min.", "r²SCAN+U single point, 15 runs (spin-polarised): from 18 s (34 atoms, 24 k-points) to 18 min (102 atoms, 40 k-points, cell with vacuum) on 16 vCPUs, summing to 65 min.", "r²SCAN+U single point with band energies, 4 runs (spin-polarised): from 16 s (34 atoms, 24 k-points, bands at 1 k-point) to 22 min (102 atoms, 40 k-points, bands at 18 k-points, cell with vacuum) on 16 vCPUs (AMD EPYC), summing to 30 min.", "HSE06 single point with band energies (34 atoms, 24 k-points, bands at 1 k-point, spin-polarised): 72 s on 32 vCPUs (AMD EPYC).", "HSE06 single point, 2 runs (spin-polarised, cell with vacuum): 2.1 min (34 atoms, 6 k-points) and 3.8 min (68 atoms, 3 k-points) on 16 vCPUs (AMD EPYC).", "Together these used 40 vCPU-hours.", "These runs were for 4 cuts of its faces together."]}}